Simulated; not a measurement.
{"formula": "Pt6Ga8Al", "space_group": "R-3", "property": "orbital make-up of the electronic states", "method": {"name": "r²SCAN, with Löwdin's projections of the states", "program": "our DFT code", "known_error": "In our tests on 61 crystals, our DFT code and VASP agreed within 0.05 eV on a centre and 1 point on a share nine times in ten, but another choice of orbitals often changes a share by 10 to 60% of itself, and typically moves a centre by 0.1 eV, or by 0.3 for an early metal's d and 0.7 for a metal's p."}, "notes": ["Our DFT code projects the states on free atoms' orbitals, made orthogonal by Löwdin's method, and our own script averages over energy, so counts and shares are approximate.", "A shell's centre is the mean energy of the middle 80% of its filled states, over all its element's atoms, and its marks are the means around their 10% and 90% points. Its count includes its share of the bonds, so a formally empty shell has one too.", "Energies are from the Fermi level, and states are counted down to −12 eV, or −17 for Ga 4s, Ga 4p and Al 3p. A shell may have gaps between its marks, so its centre is a mean and needn't be a level. Weight in a distant band can pull a mark far out, and the centre too.", "Densities of states are of both spins, and are converged to about 5%, except beside narrow peaks and in dips. Those at the Fermi level are averaged over about 0.1 eV, so beside a steep edge they take in its tail.", "The rest of the states lies in shells that aren't named, such as most elements' outer s, or in no orbital, as between the atoms. Most metals' empty p shells aren't projected on, so their neighbours' counts and shares take in part of that weight.", "These states are calculated without spin–orbit coupling, which would split Pt 5d."], "structure": {"cell": {"a": 7.364, "c": 15.616}, "sites": [["Pt", "18f", -0.0003, 0.332, 0.0544], ["Ga", "6c", 0, 0, 0.3328], ["Ga", "18f", 0.0019, 0.6727, 0.1187], ["Al", "3a", 0, 0, 0]], "relaxed_in": "r²SCAN", "starting_structure": "a calculated one from the Alexandria database"}, "values": {"filled_shells": {"Pt 5d": {"electrons_per_atom": 9.0, "centre_eV": -4.21, "lower_mark_eV": -6.5, "upper_mark_eV": -2.3}, "Ga 4s": {"electrons_per_atom": 1.1, "centre_eV": -7.46, "lower_mark_eV": -10.4, "upper_mark_eV": -2.2}, "Ga 4p": {"electrons_per_atom": 2.1, "centre_eV": -4.48, "lower_mark_eV": -8.9, "upper_mark_eV": -1.0}, "Al 3p": {"electrons_per_atom": 2.0, "centre_eV": -4.89, "lower_mark_eV": -9.3, "upper_mark_eV": -0.9}}, "states_at_the_fermi_level_per_eV_per_atom": 0.21, "mean_states_per_eV_per_atom_in_ranges_from_the_fermi_level": {"−1.5 to 0 eV": 0.31, "−0.3 to 0 eV": 0.2, "0 to 0.3 eV": 0.21, "0 to 1.5 eV": 0.21}, "shares_at_the_fermi_level_percent": {"Ga 4p": 34, "Ga 4s": 26, "Pt 5d": 25, "Al 3p": 5, "the rest": 11}, "states_at_the_fermi_level_per_eV_per_atom_of_its_element": {"Pt 5d": 0.13, "Ga 4s": 0.1, "Ga 4p": 0.13, "Al 3p": 0.16}}, "ground_state": {"method": "r²SCAN", "program": "our DFT code", "energy_above_hull_meV_per_atom": 22, "magnetic_order": "none"}, "notes_on_the_results": {"notes": ["Within 1.5 eV of the Fermi level the density of states, per eV and atom and averaged over about 0.1 eV, is highest (0.48) at −1.30 eV. Within 1.5 eV of the Fermi level it is lowest (0.16) at +0.35 eV."]}, "run_times": {"this_property": ["Our DFT code, r²SCAN single point with density of states (15 atoms, 6×6×6 k-mesh, 11×11×11 k-mesh for the density of states): 27 s on 16 vCPUs (AMD EPYC)."]}}